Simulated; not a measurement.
{"material": "amorphous Si₅₂B₄₂C₆ at 2.485 g/cm³", "nominal_atomic_percent": {"B": 42.0, "C": 6.0, "Si": 52.0}, "how_its_cells_were_made": "Learned potentials (NEPs) cooled 6 melts of about 100 atoms (starting temperature 2500 to 2800 K) at 5.4 to 6.1 K/ps, at the stated density. Of several coolings of each, the amorphous one of lowest energy was annealed by the learned potential PET-MAD. The amorphous ones were 5 from NEP89 and 1 from the NEP fitted to PBEsol. VASP, in r²SCAN+rVV10 without spin, then relaxed each glass's atoms at 0 K. Springs hindered gas molecules from forming while it was hot. The density is an input. So fast a quench leaves far more dangling bonds than a real film has, and the composition may really crystallise or unmix.", "cell": "Number 6 of 6. One cell's values scatter about the glass's.", "atoms_in_the_cell": {"B": 42, "C": 6, "Si": 52}, "structure": {"method": "A learned potential's quench, last relaxed in r²SCAN+rVV10 by our DFT code.", "cubic_cell_side_angstrom": 10.99, "positions_angstrom": {"B": [[4.12, 5.26, 8.83], [1.04, 8.22, 0.86], [5.97, 1.04, 7.49], [5.72, 3.59, 6.01], [5.88, 2.93, 7.65], [1.06, 7.98, 10.09], [0.39, 6.78, 0.2], [10.19, 7.23, 5.7], [0.01, 2.38, 0.42], [7.47, 2.92, 3.3], [10.96, 3.7, 5.5], [8.89, 1.57, 6.86], [6.7, 8.29, 7.86], [10.69, 9.35, 1.55], [10.47, 10.28, 9.54], [10.36, 8.61, 9.0], [10.45, 0.92, 6.49], [2.58, 6.01, 9.1], [0.47, 2.08, 5.63], [9.01, 7.72, 9.86], [5.06, 8.71, 8.19], [9.9, 10.31, 0.23], [8.34, 5.24, 8.05], [0.58, 3.75, 1.32], [7.59, 3.76, 7.5], [4.02, 8.35, 6.8], [10.36, 4.47, 2.29], [3.87, 9.76, 1.6], [10.54, 7.61, 1.49], [4.79, 4.79, 5.25], [5.65, 1.94, 6.16], [4.99, 5.58, 3.59], [10.22, 2.32, 9.94], [8.99, 5.48, 6.37], [9.65, 6.78, 0.15], [5.52, 7.61, 6.93], [10.78, 3.86, 10.64], [7.04, 0.73, 6.12], [10.58, 7.02, 9.65], [7.65, 0.6, 7.71], [1.11, 1.21, 7.1], [9.04, 9.45, 9.87]], "C": [[2.45, 7.64, 9.43], [8.66, 6.79, 5.59], [4.97, 9.29, 0.47], [8.56, 3.07, 6.44], [0.33, 6.89, 4.62], [9.47, 4.09, 5.74]], "Si": [[9.03, 4.08, 3.71], [7.5, 6.81, 8.96], [8.75, 8.56, 0.77], [4.54, 10.4, 3.43], [7.72, 10.14, 5.11], [2.26, 2.85, 7.27], [1.15, 1.14, 3.99], [6.87, 10.47, 2.99], [0.94, 9.99, 10.87], [3.88, 6.2, 1.93], [6.45, 2.04, 0.05], [2.69, 0.25, 0.77], [1.26, 1.82, 1.83], [6.21, 7.21, 3.54], [4.7, 5.81, 6.99], [10.05, 10.17, 5.5], [1.6, 8.27, 4.15], [7.44, 9.98, 8.82], [4.18, 3.27, 8.7], [2.45, 10.69, 7.1], [9.06, 4.97, 0.71], [3.37, 9.41, 5.26], [1.51, 5.07, 7.58], [6.46, 8.68, 1.59], [4.21, 2.69, 1.79], [3.8, 2.86, 5.46], [2.65, 8.2, 2.04], [7.62, 1.46, 2.01], [9.45, 1.19, 0.61], [5.54, 5.99, 10.11], [4.3, 8.06, 10.03], [2.25, 8.38, 7.7], [7.2, 7.97, 5.75], [10.93, 8.4, 7.11], [5.55, 10.65, 10.27], [1.36, 5.13, 10.68], [3.07, 4.89, 3.99], [5.97, 4.05, 2.63], [7.27, 2.53, 5.14], [4.55, 10.74, 8.11], [7.34, 2.15, 8.9], [10.37, 5.66, 8.17], [3.48, 1.44, 3.63], [1.19, 5.35, 5.26], [6.72, 4.47, 0.47], [8.32, 6.32, 3.8], [0.23, 10.02, 3.45], [2.57, 4.29, 1.65], [9.0, 3.91, 9.48], [10.46, 6.4, 2.99], [10.73, 0.98, 8.55], [4.08, 1.74, 10.57]]}}, "density": {"method": "It's an input.", "g_per_cm3": 2.49}, "pressure": {"method": "The static pressure at that density, in r²SCAN+rVV10 by our DFT code.", "known_error": "It was within 1.5 GPa of VASP's in 19 films. It depends on the quench, and isn't a prediction of a deposited film's stress.", "gpa": 1.2}, "thermal_conductivity": {"method": "Calculated by the harmonic theory of Allen and Feldman, in r²SCAN+rVV10 without spin, by our plane-wave PAW DFT code. That relaxed the cell's atoms again at its volume, to 0.003 eV/Å, and found its force constants by perturbation theory, at 500 eV and the k-point (¼, ¼, ¼). They were interpolated to 4×4×4 wavevectors. The long-ranged forces of the Born charges are left out in this cell, where the filled and empty levels at that k-point, which may be a defect's, lie within 0.5 eV, and the levels there are smeared by 0.05 eV. A mode's diffusivity sums its couplings to the others by the heat flux, and we gave that sum's delta function a Gaussian's standard deviation of 1.4 meV, which is four spacings of the lower half of the modes. The modes have Bose–Einstein statistics, and the structure is frozen at every temperature. Anharmonicity, the long free paths of sound waves, any electrons' heat and a film's interfaces are left out.", "known_error": "It failed its check, and can read far too low. For 17 films of silicon nitride, silicon and carbon at room temperature, it gave a median 0.7 of the measured value, and 0.4 to 1.0 for eight in ten. It told them apart no better than one constant does. Hydrogenated silicon came out at a third of the measured value, and a bulk diamond-like carbon at under a tenth. Three carbon films read 0.8 to 1.5 at room temperature, and 0.4 to 0.9 at 100 K.", "cautions": ["Some of these results are doubtful; see the notes after them."], "at_300_k_w_per_m_k": 0.814, "along_x_y_and_z_at_300_k_w_per_m_k": [0.783, 0.84, 0.821], "by_temperature_w_per_m_k": {"100 K": 0.42, "150 K": 0.593, "200 K": 0.702, "250 K": 0.77, "300 K": 0.814, "400 K": 0.866, "500 K": 0.893, "600 K": 0.909}, "notes_on_the_results": {"cautions": ["In this cell, halving or doubling the Gaussian changes the value at 100 K by 14%."]}}, "run_times": ["r²SCAN+rVV10 relaxation, perturbation theory and Allen–Feldman sums in our DFT code (100 atoms): 499 s on 16 vCPUs (AMD EPYC)."]}